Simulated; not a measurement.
{"formula": "FePd3", "space_group": "R-3m", "property": "magnetocrystalline anisotropy and orbital moments", "method": {"name": "r²SCAN with spin–orbit coupling, in the projected form, by second variation, summed by tetrahedra", "program": "dft", "known_error": "On 20 ferromagnetic metals in our tests, given their measured structures and orders, it had the measured easy direction for 16 and the anisotropy constant within a factor of two for 10, but another order can reverse its sign. r²SCAN has no unique form for spins that can tilt. On 60 random magnets with small cells, in the DFT code but with smearing, older PAW data and coarser k-meshes, the spin–orbit part in its multicollinear form, which we trust less, differed from the projected form's by a median of 21%, and had the other sign for 6. In the projected form, second variation came within 10% of self-consistent runs for 56 of the 58 of those that had both."}, "notes": ["The anisotropy is for 0 K, and includes the dipolar energy. We haven't tested the orbital moments against measurements.", "An element's sites are numbered as they come in the structure.", "The remaining notes are on the crystal's structure and ground state.", "r²SCAN puts the magnetic metals Cr, Fe and Co too low in energy beside many of their compounds, so one that has been made can seem unstable, most of all where that element is among its competing phases.", "r²SCAN can give a metal moments that are too large, or that the real one lacks, and can choose the wrong order."], "caution": "Some of these results are doubtful; see the notes after them.", "values": {"anisotropy_constant_MJ_per_m3": 0.12, "anisotropy_energy_meV_per_magnetic_atom": 0.043, "easy_axis": "c", "direction_is_clear_of_the_k_point_error": false, "spin_magnetisation_T": 0.82, "orbital_moments_μB": {"spins along c": {"Fe": 0.065, "Pd1": 0.029, "Pd2": 0.035}, "spins along a": {"Fe": 0.049, "Pd1": 0.021, "Pd2": 0.036}}}, "measured": ["Measured on FePd3 (Cu3Au type (L1_2), Pm-3m): saturation moment per atom 0.975 μB.", "Measured on FePd3 (Pm-3m): saturation moment per atom 1.147 μB (experimental moment per unit cell).", "Measured on FePd3 (Cu3Au type, Pm-3m): saturation moment per atom 1 μB (approximate value)."], "structure": {"cell": {"a": 2.755, "c": 26.262}, "sites": [["Fe", "3a", 0, 0, 0], ["Pd", "3b", 0, 0, 0.5], ["Pd", "6c", 0, 0, 0.2551]], "relaxed_in": "r²SCAN", "starting_structure": "a calculated one from the Alexandria database"}, "ground_state": {"method": "r²SCAN", "program": "dft", "energy_above_hull_meV_per_atom": 64, "magnetic_order": "ferromagnetic"}, "notes_on_the_results": {"notes": ["Spin–orbit coupling is added to the collinear state by second variation. In r²SCAN the spin moments within atomic spheres are Fe 3.32, Pd1 0.22, Pd2 0.33 μB. The magnetic atoms are taken to be those of Fe.", "The easy axis comes out as c. Spins at right angles to it, along a, cost 0.043 meV per magnetic atom more, so K = 0.119 MJ/m³, to within about 0.098 from the k-points and how they are summed. K is too near its error, so which direction is easier isn't settled.", "In meV per magnetic atom, the energy along a less that along c is made of +0.182 from spin–orbit coupling in second variation with smearing, −0.004 from removing the smearing and −0.135 from the dipolar fields between the atoms (without a sample's shape). Half the change in each element's spin–orbit energy is Fe −0.001, Pd +0.204. That splits what two elements cause together equally between them, and would add up to the first part if second order were exact.", "Orbital moments are means over a site's atoms, projected on orthogonalised (Löwdin) atomic orbitals, in second variation, and positive where parallel to the atom's spin.", "The anisotropy field 2|K|/M would be 0.364 T and the hardness 0.47, but no field, magnetic hardness or energy product is given as a value, since K's sign isn't settled.", "The dipolar part is summed over the spin density of the run without spin–orbit coupling. It leaves out each atom's field on itself, taking an atom to be all the points that lie nearest to it. With touching spheres as the atoms, it would be −0.134 meV per magnetic atom, in place of −0.135.", "In its projected form, r²SCAN sees the spin density only along the direction that is being tested, so a tilt of the spins away from that direction has no exchange field.", "The finest k-mesh has 21,168 points. The directions' energies are summed on it by tetrahedra, which have no smearing but converge more slowly with the k-mesh. The density, the spin and orbital moments and the elements' shares have a Gaussian smearing of 0.1 eV. The PAW data and the cutoff, of 561 eV, are the defaults of the DFT code.", "The remaining notes are on the crystal's structure and ground state.", "Another structure of this formula, one from the Materials Project in space group Pm-3m, lies 62 meV per atom below the crystal."]}, "run_times": {"this_property": ["r²SCAN single point (4 atoms, 784 k-points, spin-polarised): 16 s on 4 vCPUs (Intel Xeon).", "NumPy and SciPy, dipolar sum over the spin density: 2 s on 4 vCPUs (Intel Xeon).", "r²SCAN single point with force-theorem magnetic anisotropy, continued from the converged state, 2 runs (4 atoms, 784 k-points, spin-polarised): 2.8 min (6,272-point k-mesh for the non-self-consistent bands) and 6.0 min (21,168-point k-mesh for the non-self-consistent bands) on 4 vCPUs (Intel Xeon).", "Together these used 36 vCPU-minutes."]}}